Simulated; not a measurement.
{"formula": "ScRuB4", "space_group": "Cmmm", "property": "Bader charges", "method": {"name": "r²SCAN, with Bader's analysis of the density", "program": "our DFT code", "known_error": "In our tests on over 100 crystals, our DFT code's and VASP's mean charges of an element differed by 0.01 e in the median, and by about 0.3 e at most, in perchlorates, where our DFT code's match a calculation with all the electrons."}, "notes": ["Sites are numbered by element in the order of the structure's list, and are given only where an element's atoms differ by 0.05 e or more.", "A Bader charge is not an oxidation state: in a salt it's usually smaller, and in an alloy it also counts how the atoms share the space.", "Our own script averages the atoms' charges, and gives any maximum of the density on a bond between two like atoms of a non-metal or metalloid to those atoms.", "Electrons between the atoms, as in an electride, count as an atom's unless the density has a maximum there."], "structure": {"cell": {"a": 7.198, "b": 9.144, "c": 3.433}, "sites": [["Sc", "4i", 0, 0.2001, 0], ["Ru", "4g", 0.3137, 0, 0], ["B", "4h", 0.1203, 0, 0.5], ["B", "4j", 0, 0.4062, 0.5], ["B", "8q", 0.2223, 0.3399, 0.5]], "relaxed_in": "r²SCAN", "starting_structure": "a calculated one, made by putting other elements into a structure from the Materials Project or the Crystallography Open Database and relaxing it with the learned potential PET-OMat"}, "values": {"mean_charges_e": {"Sc": 1.72, "Ru": 0.02, "B": -0.43}, "charges_of_unlike_sites_e": {"B1": -0.47, "B2": -0.48, "B3": -0.39}, "mean_basin_volumes_Å3": {"Sc": 9.5, "Ru": 13.8, "B": 8.3}}, "ground_state": {"method": "r²SCAN", "program": "our DFT code", "energy_above_hull_meV_per_atom": 31, "magnetic_order": "none"}, "notes_on_the_results": {"notes": ["The remaining notes are on the crystal's structure and ground state.", "Another structure of this formula, one built by analogy with a form of LuRuB₄, in space group Pbam, lies 5 meV per atom below the crystal."]}, "run_times": {"this_property": ["Our DFT code, r²SCAN single point with Bader charges (12 atoms, 784 k-points): 37 s on 4 vCPUs (AMD EPYC)."]}}